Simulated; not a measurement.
{"title": "HF breaking the Si–Ge back bond of (*Ge)(*Si)(*SiF)SiF, on Si(100)-(2×1), with one F on each dimer atom", "sort": "cleavage of a back bond", "process": "chemical etching, by neutral molecules or atoms in a vacuum, with no ions, light or solvent", "equation": "(*Ge)(*Si)(*SiF)SiF + HF(g) → (*Si)(*SiF)SiF₂ + *GeH", "notation": "A star marks an atom that is bound to the rest of the solid, a dot a dangling bond, and (g) one molecule or atom in the gas.", "surface": "Si(100)-(2×1), with one F on each dimer atom. Ge took the place of one of the Si atoms that bind the reacting atom to the solid.", "molecules": ["HF, hydrogen fluoride"], "series": [{"series": "A molecule breaks one of a surface atom's bonds (the proton's relay: none; the surface: Si(100)-(2×1), with one F on each dimer atom; the site: 1; the bond: to *Ge (a back bond); the atom's end groups: F; the atom's bonds to the solid: 3; the atom's replaced neighbours: 1 Ge)", "what_changes": "the etchant", "here": "HF"}, {"series": "A molecule breaks one of a surface atom's bonds (the etchant: HF; the proton's relay: none; the surface: Si(100)-(2×1), with one F on each dimer atom; the site: 1; the atom's end groups: F; the atom's bonds to the solid: 3; the atom's replaced neighbours: 1 Ge; the kind of bond: one to the solid)", "what_changes": "the bond", "here": "to *Ge (a back bond)"}, {"series": "A molecule breaks one of a surface atom's bonds (the etchant: HF; the proton's relay: none; the surface: Si(100)-(2×1), with one F on each dimer atom; the site: 1; the atom's end groups: F; the atom's bonds to the solid: 3; the kind of bond: one to the solid)", "what_changes": "the atom's replaced neighbours, and where an atom has unlike bonds the one that breaks", "here": "1 Ge, bond to *Ge (a back bond)"}, {"series": "A molecule breaks one of a surface atom's bonds (the etchant: HF; the proton's relay: none; the surface: Si(100)-(2×1), with one F on each dimer atom; the site: 1; the atom's end groups at first: F; the atom's replaced neighbours: 1 Ge; the kind of bond: one to the solid; the earlier steps' gas: F₂)", "what_changes": "the number of earlier steps on that atom, and where an atom has unlike bonds the one that breaks", "here": "0, (*Ge)(*Si)(*SiF)SiF, bond to *Ge (a back bond)"}, {"series": "A molecule breaks one of a surface atom's bonds (the etchant: HX; the proton's relay: none; the surface: Si(100)-(2×1), with one X on each dimer atom; the site: 1; the bond: to *Ge (a back bond); the atom's end groups: X; the atom's bonds to the solid: 3; the atom's replaced neighbours: 1 Ge)", "what_changes": "the halogen X", "here": "F"}], "method": {"slab": "The slab was cut from the bulk crystal, with 7 atomic layers and an H-capped back. The lowest 2 layers and their H are held. For this record DFT relaxed all but the 32 held atoms of the slab's 80 (GeSi₅₅H₁₆F₈), in a periodic cell of 10.87 by 10.87 Å at 90° (1.18 nm²) that is 25 Å high. The cell's sides and the held atoms' places were set beforehand, with our DFT code, another plane-wave PAW code.", "dft": "Plane-wave PAW DFT in VASP 6.6.1, with a cutoff of 500 eV, a 2×2 mesh of k-points shifted from Γ by 0.5 and 0.5 of a step, Gaussian smearing of 0.01 eV and a dipole correction. Each gas is one molecule in a box, at the same cutoff. The PAW datasets are VASP's F_GW_new, Ge_d, H_GW and Si, whose projectors are applied in real space on slabs. Structures were converged on r²SCAN+rVV10's own forces, to 0.03 eV/Å unless a doubt says otherwise, by our optimiser, in which a learned potential only chooses the next point. Each energy is then a single point from a fresh start, with its total moment held at a whole number. Where a closed shell on a slab had orbitals that polarise easily, or a narrow gap, a start with opposed moments was tried too, and a triplet if that won, if the gap was narrow or, in r²SCAN+rVV10, if one atom had filled and empty levels close together. A molecule with a small gap was tried at other total moments. Other methods began from r²SCAN+rVV10's moments, and on a slab kept an open shell's total. The lowest state is given, and that search can miss a lower one. The values in HSE06-D3(BJ), rev-vdW-DF2 and RPBE are such single points on r²SCAN+rVV10's structures, and not those methods' own minima or saddles. RPBE has no dispersion term, so can put a state that dispersion binds, as it does a large adsorbed molecule, far too high. Short launches in RPBE start each run, seed its spins, and print the charges of r²SCAN+rVV10's orbitals, which they then hold still. Their energies and forces, of which VASP can warn, aren't used. HSE06's exact exchange is on VASP's coarser grid (PRECFOCK = Fast), which by an estimate puts about 1% of such cases off by 0.02 to 0.05 eV, or over 10% of a small value.", "search": "Paths were searched with the potential PET-MAD (PET-MAD-S 1.6, learned from r²SCAN without spin), with D3(BJ) added. From 1 choice of reacting atoms it relaxed 96 poses with the bonds half made, tried to climb from 2 of them to saddles, and drove the bonds from 10 other starts, and found 11 paths, repeats included. 2 of the lowest paths were then tried in DFT. The record gives one that runs downhill from the gas if there is one, and otherwise the lowest, preferring those without side reactions. Each saddle has a negative curvature in DFT, and was followed down on both sides. A lower path, or another reaction altogether, may exist. Any barrier between the gas and the path's start wasn't searched for in DFT. Beside those counts, a second search from 21 new starts, with another learned potential, offered DFT one further path. The lowest product was also sought by a second search, from new starts.", "clusters": "A value “on a cluster” is the slab's in HSE06-D3(BJ), plus the named method's less HSE06-D3(BJ)'s on H16F2GeSi8, which is cut from each structure around the reacting atoms, with H on its 15 cut bonds. A gas is its own cluster. Those runs are PySCF's, all-electron and scalar-relativistic (X2C), with density fitting and no counterpoise correction. The functionals are in x2c-TZVPPall with added diffuse functions, and the VV10 and rVV10 terms are evaluated on densities that were converged without them. Whatever the cluster leaves out, such as most of a molecule's binding by dispersion, stays the hybrid's. As a test of the cut, the change from r²SCAN+rVV10 to HSE06-D3(BJ) in the barrier differs by 0.01 eV between cluster and slab, or 0% of that value. In six steps of deposition, ωB97M-V's values on a cluster lay a mean 0.07 eV (6%) from its values on the whole slab in our DFT code, mostly binding more, and 0.19 eV (25%) for one adsorption.", "zero_point_terms": "They are harmonic, from the vibrations of 10 atoms at and around the reacting bonds, with all the others held. DFT's are from central differences of 0.03 Å, which soften the turning of an X–H, so that a free H₂'s or HF's reads up to about 200i cm⁻¹. "}, "known_errors": ["Where 17 saddles from the same search were set against experiments, mostly for small molecules on silicon and metals, r²SCAN+rVV10's energy from the gas was off by 0.38 eV on average (70% of their mean size), and too low in 16. Against seven measured activation energies of eliminations from silanes, halodisilanes and germanes in the gas, r²SCAN+rVV10 with zero-point terms was off by 0.18 eV on average (8%), and missed our mark on the changes between like reactions (0.28 eV off, or about 100% of their mean size). On those molecules ωB97M-V (7%) and CCSD(T) (5%) met our marks. The highest step of one atom's removal didn't predict the measured activation energies of eight whole etches of Si and SiO₂, and missed our mark. Three of those, all by halogens or their atoms, had a stage for which no path to a stable product was found, and the other five were off by 0.8 eV on average (about 80%). These checks, and any counts of repeated searches, are from calculations in our DFT code, another code. The quickest 26 of 28 steps that were searched afresh in both codes had the same sort of outcome, though in one a search found only a part of the path. Their r²SCAN+rVV10 barriers and other energies differed by a mean 0.018 eV (under 2%), and by at most 0.05 eV but for two reaction energies (0.13 and 0.28 eV), whose searches probably found different products. The other 2 weren't compared.", "In a random 44 steps with a whole barrier, a harder search from another seed moved that by a mean 0.04 eV (3%), and lowered no highest saddle by over 0.05 eV, but in two it found only a barrier 0.3 or 0.5 eV (5 or 48%) higher. Of eight with a partial or stray path, it lowered one by 1.05 eV (75% of those barriers' mean). Of 11 with no barrier, it gave a saddle in one. ", "Energies are electronic ones, extrapolated to no smearing, with no zero-point, thermal or entropy terms and no spin–orbit coupling. They hold for this slab and coverage, and the slab's size wasn't varied for this case."], "reacting_bonds": {"mechanism_searched": "The reacting Si atom gains F, and the Ge atom from which it parts gains H.", "site_and_mechanism": "directly", "bonds_to_form": ["Si49–F81", "Ge48–H82"], "bonds_to_break": ["F81–H82", "Si49–Ge48"]}, "outcome": "One saddle was found on the path.", "values": [{"quantity": "barrier", "definition": "The energy of the saddle less that of the path's start.", "eV": {"r²SCAN+rVV10": 1.44, "HSE06-D3(BJ)": 1.57, "rev-vdW-DF2": 1.37, "RPBE": 1.46, "ωB97M-V on a cluster": 1.59}, "agreement": "The slab's 3 methods with dispersion span 0.20 eV, or 14% of r²SCAN+rVV10's value.", "zero_point_term_to_add_eV": {"r²SCAN+rVV10": -0.08}}, {"quantity": "saddle's energy from the gas", "definition": "The energy of the saddle less that of the reactants apart. It's negative where the saddle lies below the gas's level.", "eV": {"r²SCAN+rVV10": 1.03, "HSE06-D3(BJ)": 1.26, "rev-vdW-DF2": 1.04, "RPBE": 1.46, "ωB97M-V on a cluster": 1.26}, "agreement": "The slab's 3 methods with dispersion agree on the sign, and span 0.23 eV, or 22% of r²SCAN+rVV10's value. RPBE, without dispersion, has the same sign as r²SCAN+rVV10.", "zero_point_term_to_add_eV": {"r²SCAN+rVV10": -0.03}}, {"quantity": "reverse barrier", "definition": "The energy of the saddle less that of the path's end.", "eV": {"r²SCAN+rVV10": 1.69, "HSE06-D3(BJ)": 1.67, "rev-vdW-DF2": 1.54, "RPBE": 1.56, "ωB97M-V on a cluster": 1.83}, "agreement": "The slab's 3 methods with dispersion span 0.15 eV, or 9% of r²SCAN+rVV10's value.", "zero_point_term_to_add_eV": {"r²SCAN+rVV10": -0.04}}, {"quantity": "adsorption energy", "definition": "The energy of the path's start less that of the reactants apart. It's negative where the gas binds, before it reacts. Only places near the reacting sites were searched.", "eV": {"r²SCAN+rVV10": -0.41, "HSE06-D3(BJ)": -0.3, "rev-vdW-DF2": -0.34, "RPBE": 0.0, "ωB97M-V on a cluster": -0.33}, "agreement": "The slab's 3 methods with dispersion agree on the sign, and span 0.11 eV, or 27% of r²SCAN+rVV10's value.", "zero_point_term_to_add_eV": {"r²SCAN+rVV10": 0.05}}, {"quantity": "reaction energy", "definition": "The energy of the path's end less that of the reactants apart. It's negative where the step releases energy. The product is the minimum in which this path ends, and may not be the lowest.", "eV": {"r²SCAN+rVV10": -0.66, "HSE06-D3(BJ)": -0.41, "rev-vdW-DF2": -0.51, "RPBE": -0.1, "ωB97M-V on a cluster": -0.57}, "agreement": "The slab's 3 methods with dispersion agree on the sign, and span 0.25 eV, or 38% of r²SCAN+rVV10's value. RPBE, without dispersion, has the same sign as r²SCAN+rVV10.", "zero_point_term_to_add_eV": {"r²SCAN+rVV10": 0.01}}], "rate_constants": {"about": "log₁₀ of rates in s⁻¹ over one saddle at one site, by harmonic transition-state theory. Each takes its method's energies, and r²SCAN+rVV10's quantum vibrations of the atoms that the zero-point terms cover, with those under 50 cm⁻¹ raised to that. The spread is that of the methods with dispersion. It isn't the whole error, since tunnelling, other paths, anharmonic motion and the other atoms' entropy are left out. None is given where a barrier is too low for the theory, or from a molecule that the method binds by under 3kT. They haven't been checked against measurements, and aren't rates of growth or etching.", "tables": [{"of": "From the gas over the saddle. It's for a free site and an ideal gas at 1 Torr, and holds while adsorbed molecules mostly desorb again. None is given where they would mostly fill the site.", "rates": [{"celsius": 25, "log10_per_second": {"r²SCAN+rVV10": -13.8, "HSE06-D3(BJ)": -17.7, "rev-vdW-DF2": -13.9, "RPBE": -21.0, "ωB97M-V on a cluster": -17.7}, "spread_in_decades": 3.9}, {"celsius": 250, "log10_per_second": {"r²SCAN+rVV10": -6.6, "HSE06-D3(BJ)": -8.9, "rev-vdW-DF2": -6.7, "RPBE": -10.7, "ωB97M-V on a cluster": -8.8}, "spread_in_decades": 2.3}, {"celsius": 600, "log10_per_second": {"r²SCAN+rVV10": -2.7, "HSE06-D3(BJ)": -4.0, "rev-vdW-DF2": -2.7, "RPBE": -5.2, "ωB97M-V on a cluster": -4.0}, "spread_in_decades": 1.3}]}, {"of": "From the path's start over the saddle. The molecule can desorb instead, so this doesn't rank gases by how readily they react.", "rates": [{"celsius": 25, "log10_per_second": {"r²SCAN+rVV10": -10.7, "HSE06-D3(BJ)": -12.9, "rev-vdW-DF2": -9.6, "RPBE": null, "ωB97M-V on a cluster": -13.3}, "spread_in_decades": 3.7}, {"celsius": 250, "log10_per_second": {"r²SCAN+rVV10": -0.9, "HSE06-D3(BJ)": -2.2, "rev-vdW-DF2": -0.3, "RPBE": null, "ωB97M-V on a cluster": -2.4}, "spread_in_decades": 2.1}, {"celsius": 600, "log10_per_second": {"r²SCAN+rVV10": 4.2, "HSE06-D3(BJ)": 3.5, "rev-vdW-DF2": 4.6, "RPBE": null, "ωB97M-V on a cluster": 3.4}, "spread_in_decades": 1.2}]}, {"of": "Backwards from the path's end over the saddle.", "rates": [{"celsius": 25, "log10_per_second": {"r²SCAN+rVV10": -15.2, "HSE06-D3(BJ)": -14.8, "rev-vdW-DF2": -12.7, "RPBE": -13.0, "ωB97M-V on a cluster": -17.6}, "spread_in_decades": 4.9}, {"celsius": 250, "log10_per_second": {"r²SCAN+rVV10": -3.0, "HSE06-D3(BJ)": -2.8, "rev-vdW-DF2": -1.6, "RPBE": -1.8, "ωB97M-V on a cluster": -4.4}, "spread_in_decades": 2.8}, {"celsius": 600, "log10_per_second": {"r²SCAN+rVV10": 3.5, "HSE06-D3(BJ)": 3.6, "rev-vdW-DF2": 4.3, "RPBE": 4.2, "ωB97M-V on a cluster": 2.6}, "spread_in_decades": 1.7}]}]}, "notes": ["A separate search over sites and conformers found no product of this equation alone that lies more than 0.05 eV below this path's."], "states": {"about": "All of these are r²SCAN+rVV10's, unless a key names another method. An atom's number is its place in the cell, and a bonded neighbour is any atom within about 1.3 times the sum of the covalent radii, which at a saddle can be a mere contact. Energies count from the surface before the step, with any arriving gas far away. An imaginary wavenumber is from DFT's curvature along a direction that the optimiser's model gave, so its size is roughly a lower limit. Stiff vibrations are the harmonic ones above 1300 cm⁻¹, of the atoms around the reacting bonds alone. A slab's gap and edges are those of the whole thin slab at its k-points, surface states and underside included, so they aren't the material's own. Those points omit Γ, so they can overstate even the slab's gap, and serve only to compare states. Where a molecule has no bound empty level, its LUMO is a state of its box. The dipole is the whole cell's, and is positive where its positive end is on top. Bader's charges are left out where their basins were doubtful, and on a slab with covalent bonds between like atoms, where their signs can mislead. Hirshfeld's are on another scale, and are usually several times smaller. ", "in_order": [{"state": "the surface before the step", "is": "a minimum", "lengths_Å": {"Si49–Ge48": 2.39}, "bonded_neighbours_Å": {"Ge48": "Si49 2.39, Si56 2.39, Si33 2.40, Si36 2.41", "Si49": "F73 1.60, Si41 2.35, Si52 2.42, Ge48 2.39"}, "hirshfeld_charges_e": {"Ge48": -0.03, "Si49": 0.2}, "gap_eV": {"r²SCAN+rVV10": 1.43, "HSE06-D3(BJ)": 1.88}, "band_edges_from_the_vacuum_eV": {"r²SCAN+rVV10": {"highest_filled": -6.74, "lowest_empty": -5.31}, "HSE06-D3(BJ)": {"highest_filled": -7.11, "lowest_empty": -5.23}}, "dipole_e_Å": -1.01}, {"state": "the arriving gas", "is": "a molecule of HF", "lengths_Å": {"F81–H82": 0.92}, "stiff_vibrations_per_cm": [4055], "bonded_neighbours_Å": {"F81": "H82 0.92", "H82": "F81 0.92"}, "hirshfeld_charges_e": {"F81": -0.22, "H82": 0.22}, "homo_lumo_gap_eV": {"r²SCAN+rVV10": 9.72, "HSE06-D3(BJ)": 10.73}}, {"state": "the path's start", "is": "a minimum", "energy_eV": -0.41, "lengths_Å": {"Si49–F81": 3.55, "Ge48–H82": 3.28, "F81–H82": 0.93, "Si49–Ge48": 2.39}, "stiff_vibrations_per_cm": [3841], "bonded_neighbours_Å": {"Ge48": "Si56 2.38, Si49 2.39, Si33 2.39, Si36 2.40", "Si49": "F73 1.60, Si41 2.35, Si52 2.42, Ge48 2.39", "F81": "H82 0.93", "H82": "F81 0.93"}, "hirshfeld_charges_e": {"Ge48": -0.03, "Si49": 0.2, "F81": -0.17, "H82": 0.18}, "gap_eV": {"r²SCAN+rVV10": 1.44, "HSE06-D3(BJ)": 1.89}, "dipole_e_Å": -0.87}, {"state": "the saddle", "is": "a saddle", "energy_eV": 1.03, "lengths_Å": {"Si49–F81": 1.89, "Ge48–H82": 1.99, "F81–H82": 1.04, "Si49–Ge48": 2.83}, "angles_deg": {"H82–F81–Si49": 88, "Ge48–Si49–F81": 74, "F81–H82–Ge48": 150, "Si49–Ge48–H82": 48}, "imaginary_wavenumber_per_cm": 340, "stiff_vibrations_per_cm": [2040], "bonded_neighbours_Å": {"Ge48": "Si36 2.39, Si56 2.40, Si33 2.41, Si49 2.83", "Si49": "F73 1.63, F81 1.89, Si41 2.35, Si52 2.40, Ge48 2.83", "F81": "H82 1.04, Si49 1.89", "H82": "F81 1.04"}, "hirshfeld_charges_e": {"Ge48": -0.07, "Si49": 0.25, "F81": -0.05, "H82": 0.11}, "gap_eV": {"r²SCAN+rVV10": 1.33, "HSE06-D3(BJ)": 1.76}, "dipole_e_Å": -0.94}, {"state": "the path's end", "is": "a minimum", "energy_eV": -0.66, "lengths_Å": {"Si49–F81": 1.59, "Ge48–H82": 1.54, "F81–H82": 2.27, "Si49–Ge48": 3.55}, "stiff_vibrations_per_cm": [2044], "bonded_neighbours_Å": {"Ge48": "H82 1.54, Si33 2.37, Si56 2.38, Si36 2.38", "Si49": "F81 1.59, F73 1.61, Si52 2.39, Si41 2.41", "F81": "Si49 1.59", "H82": "Ge48 1.54"}, "hirshfeld_charges_e": {"Ge48": 0.03, "Si49": 0.34, "F81": -0.17, "H82": -0.07}, "gap_eV": {"r²SCAN+rVV10": 1.54, "HSE06-D3(BJ)": 1.99}, "dipole_e_Å": -1.05}]}, "structures": {"about": "Positions in Å of the reacting groups and the atoms that hold them, with the vacuum along +z. The minima and saddles are r²SCAN+rVV10's. The slab is periodic in its plane, so two bonded atoms may be printed a cell apart.", "the path's start": "Si33 -0.02 5.46 12.45; Si36 2.73 2.71 12.24; Si41 4.13 6.74 13.73; Ge48 1.41 4.04 13.74; Si49 3.26 4.94 14.95; Si52 4.95 3.21 14.92; Si56 0.50 2.19 14.92; F73 2.90 5.30 16.47; F81 -0.09 5.31 16.09; H82 -0.11 4.53 16.60", "the saddle": "Si33 -0.01 5.42 12.45; Si36 2.74 2.74 12.28; Si41 4.16 6.77 13.73; Ge48 1.46 4.08 13.80; Si49 3.67 5.04 15.26; Si52 5.02 3.09 14.94; Si56 0.49 2.18 14.90; F73 4.54 5.53 16.54; F81 2.18 5.20 16.41; H82 1.60 4.82 15.64", "the path's end": "Si33 -0.08 5.46 12.37; Si36 2.73 2.71 12.22; Si41 4.20 6.74 13.87; Ge48 1.29 3.99 13.62; Si49 4.00 5.11 15.63; Si52 5.10 3.09 14.99; Si56 0.49 2.19 14.97; F73 5.13 5.59 16.68; F81 2.70 5.05 16.55; H82 2.24 4.96 14.33"}, "run_times": ["search for the step's paths with the learned potential PET-MAD and D3(BJ) (82 atoms): 1,727 s on 16 vCPUs (AMD EPYC).", "starts for a second search with the learned potential PET-MAD and D3(BJ) (82 atoms): 374 s on 8 vCPUs (AMD EPYC).", "searches for saddles and their ends with a learned potential, and not DFT (82 atoms): 80 s on one shared H100.", "single points on a second search's paths with the learned potential PET-MAD and D3(BJ) (82 atoms): 28 s on 4 vCPUs (AMD EPYC).", "search for the lowest product with the learned potential PET-MAD and D3(BJ) (82 atoms): 161 s on 16 vCPUs (Intel Xeon).", "first guesses at the step's saddles with the learned potential PET-MAD and D3(BJ) (82 atoms): 227 s on 16 vCPUs (AMD EPYC).", "relaxations with a learned potential, and not DFT (82 atoms): 25 s on one shared H100.", "checks of the proposed structures with the learned potential PET-MAD and D3(BJ) (82 atoms): 24 s on 8 vCPUs (AMD EPYC).", "single points of a molecule or a capped cluster in HSE06-D3(BJ), ωB97M-V, r²SCAN+rVV10, in a triple-zeta basis, in PySCF, 4 runs (25 to 27 atoms): 247 to 366 s each on 16 vCPUs (AMD EPYC, Intel Xeon).", "single points of a molecule or a capped cluster in HSE06-D3(BJ), ωB97M-V, r²SCAN+rVV10, in a triple-zeta basis, in PySCF (2 atoms): 10 s on 8 vCPUs (AMD EPYC)."]}